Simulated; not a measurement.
{"material": "amorphous SiO₂/largely crystalline HfO₂ with an oxide layer of 75% Ce and 25% Tc", "family": "dipole layers between amorphous silica and largely crystalline hafnia", "design": {"dopant": "Ce", "codopant": "Tc", "share": 25}, "added_cations_1e14_per_cm2": {"Ce": 5.44, "Tc": 1.81}, "method": "Learned potentials made this structure. NEP89 quenched the two films, and PET-MAD relaxed them, and then, with every mass set to 25 u, melted the middle of the stack at 5000 K, held it at 3200 K for 4.5 ps, cooled it to 1400 K in 9 ps and then to 100 K, and relaxed it. r²SCAN at 500 eV (PAW, Γ point, dipole correction) then relaxed it for up to 12 steps, towards 0.12 eV/Å. Atoms tagged 0 stayed where the potentials put them, and those tagged 2 moved as one body. The undoped stacks' and crystalline oxides' values were calculated beforehand in the DFT code, with the same PAW files. A threshold shift is the vacuum step of a blank, which is the same stack with a layer of HfO₂, less this stack's. In trials with Tc alone, no chain of bonds joined the silica to the hafnia in 8 of 11 cells. The shift of such a cell is that of two separate faces with the oxide between them, and not of a bonded gate stack.", "check_against_measurements": "This method missed its check: for six elements, differences between mean shifts were 0.32 V off, where 0.25 was allowed and predicting no change gives 0.44. That supports a large change's direction, and not its size. The other quantities are unchecked. No measured shift was compared for Ce. No measured shift was compared for Tc.", "limits": "There is no silicon channel, gate metal or fixed charge, and the layer was put at the interface by hand. The potentials have no explicit long-range electrostatics. PET-MAD's energies favour large dipoles more than r²SCAN's do, so it probably exaggerates differences between layers. The slab's free faces can set its gap. The melt's height is fixed by an assumed volume for each oxide, which the added thickness mostly repeats.", "note": "This is one small glass. Its step scatters from glass to glass by 0.6 to 1.2 V, depending on the layer, so only the mean of many is a prediction. A state's shares are as the DFT code divides it among the atoms, and another division would give other shares.", "zero_of_the_shifts": "The blank only adds HfO₂ to HfO₂, which should shift nothing, yet its vacuum step lies 0.26 ± 0.05 V from that of the stack with no layer, for an unknown cause. So the zero of these shifts is unsure by about that much, and those from the blank were mostly more negative than the measured ones.", "threshold_shift_of_all_cells_V": {"mean": -0.52, "standard_error": 0.061, "cells": 114, "mean_from_the_stack_with_no_layer": -0.253}, "r2SCAN": {"vacuum_step_hafnia_less_silica_eV": -1.042, "slab_gap_eV": 0.816, "highest_filled_state_shares": {"Si": 0.0, "O": 0.95, "Hf": 0.05, "Ce": 0.0, "Tc": 0.0}, "lowest_empty_state_shares": {"Si": 0.01, "O": 0.45, "Hf": 0.02, "Ce": 0.05, "Tc": 0.47}, "threshold_shift_V": -0.331, "largest_force_left_eV_per_angstrom": 0.188, "dopants": {"Ce": {"effective_coordination_number": 4.57, "oxygen_bond_angstrom": 2.214, "share_of_its_oxygens_on_Si": 0.39, "share_of_its_oxygens_on_Hf": 0.71}, "Tc": {"effective_coordination_number": 4.23, "oxygen_bond_angstrom": 1.754, "share_of_its_oxygens_on_Si": 0.11, "share_of_its_oxygens_on_Hf": 0.67}}, "Si_O_Si_bridges": 39, "oxygens_on_one_Si": 19, "O_O_bonds": 0}, "structure_from_the_learned_potentials": {"cell_angstrom": [10.5, 10.5, 30.0], "elements": "Si Si Si O Si O Si O O O O Si Si Si Si O O Si O Si Si O O Si O Si O O Si O O Si O Si O Si Si O Si Si Si O O O O O O O O Si O O O O Si O O O O O O O O O O O O O O O O O O Hf Hf O O O O O O O O O Hf O O O O O O O O Hf O O O Hf O Hf O O Hf O Hf Hf Hf O O O Hf O O Hf Hf O O Hf O O Hf Hf O O O Hf Hf O O Hf Hf O Hf O O O O Hf Hf O O Hf O O O O O O Ce O Tc Tc Ce O O O O O Ce O O O O Ce O O O O O Ce Ce", "tags": "101111000111011101011101101001101000010001110000010101001001000001010111211112112111222122212111221211221122222222112222112121111211212112121221111111111111111111111111111", "positions_angstrom": [[3.009, 7.295, 11.106], [4.583, 10.281, 6.038], [5.623, 6.072, 10.9], [9.128, 1.62, 12.001], [7.778, 7.309, 15.533], [9.508, 5.257, 12.281], [7.96, 3.932, 8.423], [3.571, 0.845, 5.28], [2.392, 4.998, 7.542], [0.937, 0.243, 11.356], [5.83, 6.924, 9.547], [0.562, 1.39, 19.837], [2.43, 1.911, 5.797], [1.828, 9.917, 10.295], [5.283, 2.912, 10.381], [2.734, 0.563, 9.553], [4.439, 0.126, 7.64], [10.275, 0.504, 12.449], [9.932, 1.533, 7.296], [8.554, 5.619, 11.03], [7.864, 1.239, 11.024], [4.428, 6.759, 11.779], [4.771, 2.489, 8.818], [1.528, 7.406, 15.426], [5.25, 4.539, 10.526], [3.667, 1.329, 8.442], [3.064, 6.515, 9.67], [2.744, 3.464, 5.368], [8.448, 7.494, 6.594], [7.268, 1.101, 18.185], [0.666, 8.926, 9.572], [3.612, 7.319, 6.325], [0.348, 0.995, 13.85], [7.721, 10.218, 5.856], [0.664, 5.128, 5.676], [2.115, 6.365, 8.373], [6.062, 6.389, 8.063], [6.836, 2.412, 10.544], [2.249, 4.91, 5.917], [8.604, 1.15, 8.15], [9.87, 1.815, 5.692], [7.062, 3.767, 19.583], [1.646, 6.994, 11.91], [7.08, 6.059, 11.609], [9.361, 3.34, 5.355], [0.924, 1.578, 5.227], [7.606, 2.42, 7.965], [9.434, 7.773, 7.872], [8.337, 8.736, 5.554], [10.23, 7.61, 9.252], [4.711, 6.505, 7.203], [4.475, 2.426, 11.684], [7.852, 10.403, 7.469], [6.963, 0.153, 11.785], [9.651, 4.77, 6.098], [9.295, 4.494, 7.671], [0.639, 6.314, 8.97], [6.132, 10.405, 5.511], [3.072, 6.178, 5.268], [8.049, 6.796, 17.051], [4.128, 8.732, 5.738], [7.008, 7.414, 7.288], [8.808, 6.131, 5.764], [6.715, 4.896, 8.053], [2.352, 7.602, 7.334], [8.397, 4.421, 9.947], [8.712, 0.802, 5.113], [7.082, 3.885, 13.687], [2.51, 1.845, 7.424], [8.725, 0.784, 9.699], [10.07, 10.49, 19.504], [9.241, 7.081, 10.477], [8.618, 1.616, 24.814], [3.884, 4.214, 17.292], [7.239, 5.196, 18.059], [9.603, 8.6, 21.321], [9.109, 4.985, 18.882], [8.587, 3.367, 22.859], [5.708, 1.712, 14.699], [9.52, 9.591, 12.884], [0.933, 8.602, 24.887], [4.751, 8.618, 21.139], [4.161, 4.302, 15.333], [0.848, 8.696, 14.663], [4.742, 5.105, 23.344], [8.621, 8.609, 24.823], [8.585, 10.356, 22.867], [2.561, 8.523, 19.483], [5.862, 3.358, 23.047], [3.372, 1.609, 24.826], [8.59, 6.867, 22.858], [5.401, 2.77, 17.566], [0.617, 6.861, 23.058], [5.852, 2.122, 19.552], [5.171, 5.522, 18.094], [9.582, 5.105, 21.276], [3.373, 8.6, 24.814], [7.331, 6.858, 24.44], [9.986, 1.591, 21.252], [9.998, 5.113, 23.345], [7.559, 9.086, 19.706], [2.939, 2.287, 17.155], [7.326, 3.362, 24.44], [3.338, 6.838, 22.866], [8.845, 6.863, 20.549], [0.265, 5.556, 17.766], [9.998, 8.608, 23.357], [3.332, 10.362, 22.869], [3.333, 3.349, 22.86], [3.371, 5.096, 24.82], [9.998, 1.61, 23.352], [0.931, 1.611, 24.882], [0.928, 5.111, 24.878], [7.329, 10.36, 24.448], [8.888, 3.357, 20.44], [10.278, 7.258, 19.16], [0.61, 3.36, 23.061], [2.082, 10.356, 24.457], [6.182, 8.606, 24.871], [0.611, 10.358, 23.074], [6.39, 9.719, 18.238], [6.866, 1.931, 16.4], [6.177, 5.109, 24.869], [2.879, 1.872, 14.46], [8.618, 5.117, 24.811], [4.707, 8.49, 15.814], [9.891, 10.195, 15.164], [7.576, 3.838, 16.488], [6.107, 10.106, 16.269], [2.081, 6.852, 24.451], [0.704, 8.961, 18.535], [4.365, 4.919, 21.19], [4.741, 1.61, 23.35], [6.174, 7.265, 15.323], [6.179, 1.615, 24.873], [4.584, 1.764, 21.218], [6.978, 6.501, 19.827], [4.749, 8.604, 23.347], [8.568, 10.38, 20.803], [5.857, 10.359, 23.063], [1.729, 0.454, 18.992], [2.082, 3.356, 24.448], [5.863, 6.855, 23.049], [1.951, 1.952, 20.818], [4.939, 9.348, 13.987], [5.06, 8.23, 17.914], [8.323, 1.083, 15.187], [10.381, 2.715, 19.161], [6.71, 10.24, 13.889], [3.122, 7.393, 15.485], [3.057, 3.555, 20.906], [2.396, 1.218, 15.949], [8.925, 4.175, 14.546], [0.974, 7.324, 16.96], [1.778, 4.564, 20.633], [4.966, 0.274, 19.097], [2.118, 4.936, 17.893], [2.97, 8.906, 10.864], [4.968, 3.381, 13.648], [7.466, 1.596, 20.744], [10.22, 9.615, 17.001], [0.922, 6.23, 14.473], [3.075, 10.138, 16.198], [4.702, 6.984, 19.835], [0.711, 1.244, 16.21], [10.16, 4.581, 16.149], [8.292, 8.812, 15.127], [3.85, 3.279, 19.346], [8.59, 6.385, 14.474], [3.31, 10.308, 20.471], [10.345, 7.306, 13.005]]}, "structure_after_r2SCAN": {"cell_angstrom": [10.5, 10.5, 30.0], "elements": "Si Si Si O Si O Si O O O O Si Si Si Si O O Si O Si Si O O Si O Si O O Si O O Si O Si O Si Si O Si Si Si O O O O O O O O Si O O O O Si O O O O O O O O O O O O O O O O O O Hf Hf O O O O O O O O O Hf O O O O O O O O Hf O O O Hf O Hf O O Hf O Hf Hf Hf O O O Hf O O Hf Hf O O Hf O O Hf Hf O O O Hf Hf O O Hf Hf O Hf O O O O Hf Hf O O Hf O O O O O O Ce O Tc Tc Ce O O O O O Ce O O O O Ce O O O O O Ce Ce", "tags": "101111000111011101011101101001101000010001110000010101001001000001010111211112112111222122212111221211221122222222112222112121111211212112121221111111111111111111111111111", "positions_angstrom": [[3.07, 7.242, 11.088], [4.583, 10.281, 6.038], [5.687, 6.0, 10.929], [9.19, 1.49, 12.049], [8.248, 6.572, 15.548], [9.664, 5.103, 12.094], [7.96, 3.932, 8.423], [3.571, 0.845, 5.28], [2.392, 4.998, 7.542], [1.032, 0.176, 11.485], [5.891, 6.863, 9.58], [0.892, 0.72, 19.839], [2.43, 1.911, 5.797], [1.861, 9.89, 10.332], [5.314, 2.838, 10.375], [2.73, 0.545, 9.557], [4.439, 0.126, 7.64], [10.354, 0.422, 12.567], [9.932, 1.533, 7.296], [8.597, 5.568, 10.99], [7.922, 1.133, 11.047], [4.478, 6.701, 11.762], [4.771, 2.489, 8.818], [1.892, 6.979, 15.371], [5.336, 4.455, 10.577], [3.667, 1.329, 8.442], [3.102, 6.488, 9.644], [2.744, 3.464, 5.368], [8.448, 7.494, 6.594], [7.54, 0.548, 18.149], [0.657, 8.931, 9.62], [3.612, 7.319, 6.325], [0.323, 1.038, 13.972], [7.721, 10.218, 5.856], [0.664, 5.128, 5.676], [2.115, 6.365, 8.373], [6.062, 6.389, 8.063], [6.846, 2.287, 10.622], [2.249, 4.91, 5.917], [8.604, 1.15, 8.15], [9.87, 1.815, 5.692], [7.406, 3.183, 19.673], [1.734, 6.894, 11.909], [7.147, 5.988, 11.667], [9.361, 3.34, 5.355], [0.924, 1.578, 5.227], [7.606, 2.42, 7.965], [9.434, 7.773, 7.872], [8.337, 8.736, 5.554], [10.223, 7.617, 9.26], [4.711, 6.505, 7.203], [4.477, 2.302, 11.64], [7.852, 10.403, 7.469], [7.105, -0.024, 11.802], [9.651, 4.77, 6.098], [9.295, 4.494, 7.671], [0.649, 6.329, 8.991], [6.132, 10.405, 5.511], [3.072, 6.178, 5.268], [8.604, 6.013, 17.042], [4.128, 8.732, 5.738], [7.008, 7.414, 7.288], [8.808, 6.131, 5.764], [6.715, 4.896, 8.053], [2.352, 7.602, 7.334], [8.361, 4.356, 9.948], [8.712, 0.802, 5.113], [7.403, 3.206, 13.628], [2.51, 1.845, 7.424], [8.774, 0.778, 9.696], [10.496, 9.761, 19.622], [9.216, 7.052, 10.455], [8.906, 0.93, 24.82], [4.16, 3.668, 17.24], [7.547, 4.433, 18.014], [9.875, 7.899, 21.323], [9.452, 4.286, 18.82], [8.876, 2.681, 22.866], [5.972, 1.098, 14.742], [9.702, 9.468, 13.035], [1.221, 7.916, 24.893], [5.072, 7.973, 21.123], [4.467, 3.738, 15.304], [1.26, 8.357, 14.71], [5.03, 4.418, 23.35], [8.909, 7.923, 24.829], [8.873, 9.67, 22.874], [2.85, 7.924, 19.459], [6.15, 2.672, 23.053], [3.66, 0.923, 24.832], [8.878, 6.18, 22.864], [5.908, 2.474, 17.641], [0.906, 6.175, 23.064], [6.205, 1.527, 19.569], [5.462, 4.969, 18.077], [9.907, 4.436, 21.262], [3.661, 7.914, 24.82], [7.62, 6.172, 24.446], [10.297, 0.931, 21.256], [10.286, 4.427, 23.351], [7.883, 8.486, 19.649], [3.564, 1.652, 16.911], [7.614, 2.676, 24.446], [3.626, 6.152, 22.872], [9.196, 6.178, 20.522], [0.512, 4.987, 17.637], [10.286, 7.922, 23.363], [3.62, 9.675, 22.875], [3.621, 2.663, 22.866], [3.659, 4.41, 24.826], [10.286, 0.924, 23.358], [1.219, 0.924, 24.888], [1.216, 4.424, 24.884], [7.617, 9.674, 24.454], [9.242, 2.693, 20.443], [10.608, 6.623, 19.12], [0.898, 2.674, 23.067], [2.37, 9.67, 24.463], [6.47, 7.92, 24.878], [0.899, 9.671, 23.08], [6.728, 9.157, 18.202], [7.158, 1.401, 16.374], [6.465, 4.423, 24.875], [3.232, 0.864, 14.272], [8.906, 4.431, 24.817], [5.17, 7.785, 15.788], [10.233, 9.735, 15.242], [8.045, 3.196, 16.382], [6.526, 9.385, 16.222], [2.369, 6.166, 24.457], [1.009, 8.316, 18.473], [4.684, 4.155, 21.18], [5.029, 0.924, 23.356], [6.63, 6.507, 15.453], [6.467, 0.929, 24.879], [4.869, 1.186, 21.192], [7.325, 5.854, 19.764], [5.037, 7.918, 23.353], [8.902, 9.695, 20.823], [6.145, 9.673, 23.069], [2.089, -0.105, 18.938], [2.37, 2.67, 24.455], [6.152, 6.168, 23.055], [2.275, 1.27, 20.848], [5.455, 8.599, 13.96], [5.424, 7.627, 17.947], [8.579, 0.464, 15.272], [10.679, 2.001, 19.14], [7.112, 9.706, 13.844], [3.481, 6.832, 15.44], [3.401, 2.83, 20.878], [2.95, 0.442, 15.874], [9.39, 3.397, 14.431], [1.32, 6.812, 16.904], [2.092, 3.841, 20.661], [5.285, -0.293, 19.069], [2.383, 4.362, 17.824], [3.004, 8.858, 10.862], [5.34, 2.843, 13.602], [7.786, 0.921, 20.703], [10.342, 9.06, 17.072], [1.204, 5.861, 14.422], [3.642, 9.41, 16.285], [5.141, 6.357, 19.796], [1.27, 0.428, 16.197], [10.604, 3.905, 16.027], [8.814, 8.035, 14.998], [4.049, 2.6, 19.259], [8.949, 5.594, 14.464], [3.637, 9.643, 20.431], [10.467, 6.925, 13.091]]}, "run_times": ["melt and quench of 2 cells with the learned potential PET-MAD, 64 runs (171 atoms): 2,659 to 7,281 s each on 4 vCPUs (AMD EPYC, Intel Xeon).", "r²SCAN relaxation, 127 runs (171 atoms): 703 to 15,956 s each on 16 vCPUs (AMD EPYC, Intel Xeon).", "HSE06 single point, 4 runs (171 atoms): 905 to 3,491 s each on 16 vCPUs (AMD EPYC, Intel Xeon).", "r²SCAN relaxation, with no result as it passed its time limit: 21,604 s on 16 vCPUs (AMD EPYC)."]}